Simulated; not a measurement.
{"material": "amorphous SiO₂/largely crystalline HfO₂ with an oxide layer of 50% Tb and 50% Tm", "family": "dipole layers between amorphous silica and largely crystalline hafnia", "design": {"dopant": "Tb", "codopant": "Tm", "share": 50}, "added_cations_1e14_per_cm2": {"Tb": 3.63, "Tm": 3.63}, "method": "Learned potentials made this structure. NEP89 quenched the two films, and PET-MAD relaxed them, and then, with every mass set to 25 u, melted the middle of the stack at 5000 K, held it at 3200 K for 4.5 ps, cooled it to 1400 K in 9 ps and then to 100 K, and relaxed it. r²SCAN in our DFT code at 500 eV (PAW, Γ point, dipole correction) then relaxed it for up to 12 steps, towards 0.12 eV/Å. Atoms tagged 0 stayed where the potentials put them, and those tagged 2 moved as one body. The undoped stacks' and crystalline oxides' values were calculated beforehand in our DFT code, with the same PAW files. A threshold shift is the vacuum step of a blank, which is the same stack with a layer of HfO₂, less this stack's. The learned potential is poor for open 4f shells, so it melted Y in place of Tb, and only the DFT relaxation tells the two apart. There Tb is trivalent, with its 4f electrons held in the core, so their levels are left out of the gap. The learned potential is poor for open 4f shells, so it melted Lu in place of Tm, and only the DFT relaxation tells the two apart. There Tm is trivalent, with its 4f electrons held in the core, so their levels are left out of the gap.", "check_against_measurements": "This method missed its check: for six elements, differences between mean shifts were 0.32 V off, where 0.25 was allowed and predicting no change gives 0.44. That supports a large change's direction, and not its size. The other quantities are unchecked. No measured shift was compared for Tb. No measured shift was compared for Tm.", "limits": "There is no silicon channel, gate metal or fixed charge, and the layer was put at the interface by hand. The potentials have no explicit long-range electrostatics. PET-MAD's energies favour large dipoles more than r²SCAN's do, so it probably exaggerates differences between layers. The slab's free faces can set its gap. The melt's height is fixed by an assumed volume for each oxide, which the added thickness mostly repeats.", "note": "This is one small glass. Its step scatters from glass to glass by 0.6 to 1.2 V, depending on the layer, so only the mean of many is a prediction. A state's shares are as our DFT code divides it among the atoms, and another division would give other shares.", "caution": "Some of these results are doubtful; see the notes after them.", "zero_of_the_shifts": "The blank only adds HfO₂ to HfO₂, which should shift nothing, yet its vacuum step lies 0.26 ± 0.05 V from that of the stack with no layer, for an unknown cause. So the zero of these shifts is unsure by about that much, and those from the blank were mostly more negative than the measured ones.", "threshold_shift_of_all_cells_V": {"mean": -0.295, "standard_error": 0.077, "cells": 128, "mean_from_the_stack_with_no_layer": -0.03}, "r2SCAN": {"vacuum_step_hafnia_less_silica_eV": -0.427, "slab_gap_eV": 4.123, "highest_filled_state_shares": {"Si": 0.0, "O": 0.96, "Hf": 0.04, "Tb": 0.0, "Tm": 0.0}, "lowest_empty_state_shares": {"Si": 0.06, "O": 0.55, "Hf": 0.13, "Tb": 0.08, "Tm": 0.19}, "threshold_shift_V": -0.84, "largest_force_left_eV_per_angstrom": 0.049, "dopants": {"Tb": {"effective_coordination_number": 5.03, "oxygen_bond_angstrom": 2.255, "share_of_its_oxygens_on_Si": 0.63, "share_of_its_oxygens_on_Hf": 0.53}, "Tm": {"effective_coordination_number": 4.47, "oxygen_bond_angstrom": 2.182, "share_of_its_oxygens_on_Si": 0.56, "share_of_its_oxygens_on_Hf": 0.56}}, "Si_O_Si_bridges": 36, "oxygens_on_one_Si": 24, "O_O_bonds": 0}, "structure_from_the_learned_potentials": {"cell_angstrom": [10.5, 10.5, 29.0], "elements": "Si O Si O O O O O O Si O O Si O O O Si O O O Si O O O Si O O O O O Si O Si Si Si Si Si Si O O O O O Si Si O O O Si O O Si O Si Si O O Si O Si O O O O Si O O O O O Si O O O O Hf O O O O Hf O O Hf O Hf Hf O O O O O Hf O Hf O Hf O Hf Hf Hf O Hf O Hf O Hf O Hf O O Hf O O Hf O Hf O O O O O O Hf Hf Hf Hf O O O O Hf O O O O O O O O O Hf O O Tb O O Tm O Tb O O O O O O O Tb Tm Tm Tb O O Tm", "tags": "11010110011110111000000011111010111100011100100100101001100110111001000112222112122212121111211211121212221122211211221112111221122222221111221211111111111111111111", "positions_angstrom": [[10.121, 6.673, 10.81], [7.661, 0.864, 12.363], [9.562, 9.841, 6.425], [1.162, 7.122, 10.765], [8.583, 8.67, 5.817], [3.452, 8.15, 10.098], [9.785, 2.605, 11.769], [3.155, 3.699, 7.98], [9.185, 4.072, 5.72], [6.418, 4.468, 13.182], [1.989, 10.429, 10.058], [2.803, 3.62, 19.1], [7.935, 8.076, 9.557], [2.905, 9.26, 7.713], [4.512, 10.48, 9.762], [7.828, 2.153, 10.164], [3.168, 9.576, 9.345], [1.441, 1.63, 7.416], [7.373, 2.01, 5.9], [2.531, 6.176, 7.43], [7.741, 3.559, 6.351], [5.068, 5.57, 7.71], [2.299, 7.861, 5.489], [6.284, 1.317, 8.171], [3.933, 0.789, 13.525], [1.701, 2.685, 9.734], [7.905, 9.549, 10.154], [4.94, 4.218, 12.568], [8.694, 1.183, 15.364], [8.574, 0.166, 7.442], [8.737, 5.735, 17.141], [7.752, 3.458, 8.007], [7.581, 7.229, 12.19], [6.786, 2.625, 9.024], [8.144, 2.258, 11.725], [8.122, 1.17, 16.899], [7.122, 0.737, 6.915], [2.515, 6.272, 5.812], [0.587, 4.054, 7.436], [7.174, 8.661, 12.813], [6.848, 2.215, 17.143], [3.276, 5.573, 9.836], [2.121, 0.061, 5.512], [1.067, 1.28, 5.847], [0.023, 4.913, 15.0], [4.037, 5.784, 5.336], [10.129, 0.573, 5.512], [3.179, 6.582, 12.31], [3.575, 5.255, 8.264], [0.416, 9.106, 6.937], [7.472, 3.511, 12.455], [7.108, 8.424, 6.516], [9.929, 4.539, 13.532], [5.492, 5.781, 6.149], [1.964, 9.177, 6.387], [6.999, 7.21, 10.646], [9.226, 7.174, 12.097], [1.657, 3.068, 8.152], [7.347, 8.009, 8.075], [0.02, 4.068, 12.126], [9.371, 7.281, 9.516], [6.373, 9.893, 6.356], [6.916, 6.008, 13.011], [10.127, 5.047, 10.906], [2.77, 6.843, 10.761], [0.985, 2.749, 5.138], [1.237, 5.369, 5.264], [5.46, 3.168, 9.726], [6.233, 7.219, 5.883], [6.572, 4.59, 5.823], [0.334, 4.105, 5.835], [9.106, 5.007, 15.78], [4.327, 2.054, 17.5], [2.329, 8.217, 22.042], [0.566, 3.283, 23.857], [4.078, 7.103, 22.329], [5.824, 5.697, 21.843], [2.104, 5.614, 17.687], [2.815, 0.577, 14.724], [7.582, 0.476, 23.794], [2.022, 5.527, 19.671], [4.074, 3.287, 23.855], [0.573, 0.474, 23.8], [4.072, 1.852, 22.33], [9.581, 8.392, 14.959], [0.578, 7.1, 22.335], [9.429, 2.926, 19.419], [7.57, 3.286, 23.853], [7.557, 2.308, 19.989], [2.541, 8.421, 15.808], [7.519, 6.966, 20.205], [0.268, 4.49, 19.775], [9.32, 4.436, 23.43], [9.867, 6.862, 17.565], [5.701, 6.522, 19.484], [2.316, 0.44, 21.845], [6.154, 8.794, 17.101], [6.336, 4.241, 14.811], [5.73, 2.664, 19.041], [2.32, 4.435, 23.43], [0.498, 7.953, 16.125], [5.822, 2.968, 22.035], [2.355, 1.653, 19.278], [4.071, 5.727, 23.796], [0.568, 1.85, 22.328], [4.084, 8.535, 23.857], [5.588, 5.968, 15.983], [0.804, 7.059, 20.207], [5.823, 4.437, 23.424], [7.578, 8.536, 23.855], [5.829, 8.22, 22.034], [2.682, 3.845, 16.986], [0.544, 1.84, 20.114], [9.321, 5.696, 21.849], [5.252, 2.653, 15.782], [9.373, 1.813, 17.747], [9.331, 9.688, 23.426], [9.332, 8.218, 22.042], [4.775, 9.979, 16.505], [4.3, 1.565, 20.154], [5.671, 4.535, 19.324], [0.583, 8.533, 23.862], [5.845, 8.861, 19.091], [3.24, 4.658, 13.405], [2.817, 10.261, 16.705], [7.573, 1.852, 22.324], [5.831, 9.685, 23.425], [8.652, 4.659, 18.38], [3.928, 7.08, 20.225], [5.826, 0.443, 21.843], [7.569, 5.728, 23.802], [7.578, 7.103, 22.329], [4.075, 0.476, 23.798], [2.319, 2.964, 22.045], [9.327, 0.443, 21.839], [2.314, 5.692, 21.847], [0.739, 9.98, 16.564], [5.009, 6.972, 17.625], [1.853, 1.813, 17.3], [2.896, 10.209, 18.78], [0.572, 5.725, 23.807], [2.33, 9.686, 23.43], [4.681, 4.395, 16.844], [9.32, 2.97, 22.037], [8.771, 9.992, 13.867], [3.997, 5.974, 14.69], [0.155, 0.514, 13.412], [6.258, 10.0, 11.363], [1.595, 3.802, 12.375], [1.119, 1.18, 11.592], [0.868, 3.69, 15.68], [5.24, 1.527, 14.143], [7.344, 6.513, 17.025], [0.92, 6.237, 14.983], [3.395, 3.364, 14.965], [7.645, 10.153, 17.163], [3.285, 1.58, 12.201], [0.427, 1.434, 15.522], [4.405, 9.687, 20.212], [3.787, 2.007, 10.1], [3.902, 8.088, 14.159], [4.471, 9.865, 12.898], [5.78, 7.859, 15.247], [9.451, 6.28, 19.737]]}, "structure_after_r2SCAN": {"cell_angstrom": [10.5, 10.5, 29.0], "elements": "Si O Si O O O O O O Si O O Si O O O Si O O O Si O O O Si O O O O O Si O Si Si Si Si Si Si O O O O O Si Si O O O Si O O Si O Si Si O O Si O Si O O O O Si O O O O O Si O O O O Hf O O O O Hf O O Hf O Hf Hf O O O O O Hf O Hf O Hf O Hf Hf Hf O Hf O Hf O Hf O Hf O O Hf O O Hf O Hf O O O O O O Hf Hf Hf Hf O O O O Hf O O O O O O O O O Hf O O Tb O O Tm O Tb O O O O O O O Tb Tm Tm Tb O O Tm", "tags": "11010110011110111000000011111010111100011100100100101001100110111001000112222112122212121111211211121212221122211211221112111221122222221111221211111111111111111111", "positions_angstrom": [[10.183, 6.658, 10.726], [7.748, 0.844, 12.322], [9.562, 9.841, 6.425], [1.212, 7.148, 10.73], [8.583, 8.67, 5.817], [3.523, 8.139, 10.058], [9.847, 2.58, 11.638], [3.155, 3.699, 7.98], [9.185, 4.072, 5.72], [6.48, 4.429, 13.086], [2.026, 10.405, 10.041], [2.801, 3.576, 18.954], [7.987, 8.015, 9.526], [2.905, 9.26, 7.713], [4.542, 10.485, 9.696], [7.816, 2.059, 10.123], [3.206, 9.568, 9.329], [1.441, 1.63, 7.416], [7.373, 2.01, 5.9], [2.531, 6.176, 7.43], [7.741, 3.559, 6.351], [5.068, 5.57, 7.71], [2.299, 7.861, 5.489], [6.284, 1.317, 8.171], [4.004, 0.758, 13.405], [1.692, 2.683, 9.718], [7.931, 9.482, 10.126], [5.0, 4.2, 12.473], [8.678, 1.144, 15.251], [8.574, 0.166, 7.442], [8.799, 5.667, 16.968], [7.752, 3.458, 8.007], [7.63, 7.177, 12.117], [6.795, 2.622, 9.015], [8.216, 2.224, 11.662], [8.143, 1.114, 16.793], [7.122, 0.737, 6.915], [2.515, 6.272, 5.812], [0.587, 4.054, 7.436], [7.191, 8.618, 12.695], [6.869, 2.141, 17.047], [3.283, 5.56, 9.827], [2.121, 0.061, 5.512], [1.067, 1.28, 5.847], [0.101, 4.871, 14.835], [4.037, 5.784, 5.336], [10.129, 0.573, 5.512], [3.228, 6.58, 12.264], [3.575, 5.255, 8.264], [0.416, 9.106, 6.937], [7.543, 3.508, 12.327], [7.108, 8.424, 6.516], [9.992, 4.522, 13.368], [5.492, 5.781, 6.149], [1.964, 9.177, 6.387], [7.09, 7.081, 10.568], [9.277, 7.131, 12.015], [1.657, 3.068, 8.152], [7.347, 8.009, 8.075], [0.097, 4.04, 11.975], [9.447, 7.277, 9.429], [6.373, 9.893, 6.356], [6.969, 5.976, 12.968], [10.224, 5.029, 10.758], [2.813, 6.854, 10.73], [0.985, 2.749, 5.138], [1.237, 5.369, 5.264], [5.485, 3.206, 9.696], [6.233, 7.219, 5.883], [6.572, 4.59, 5.823], [0.334, 4.105, 5.835], [9.187, 4.938, 15.616], [4.338, 2.026, 17.355], [2.337, 8.171, 21.867], [0.574, 3.238, 23.682], [4.086, 7.058, 22.154], [5.831, 5.651, 21.668], [2.158, 5.581, 17.518], [2.857, 0.523, 14.556], [7.59, 0.431, 23.619], [2.046, 5.496, 19.504], [4.082, 3.242, 23.681], [0.58, 0.429, 23.625], [4.079, 1.807, 22.156], [9.657, 8.249, 14.822], [0.586, 7.055, 22.161], [9.448, 2.896, 19.286], [7.578, 3.241, 23.678], [7.573, 2.26, 19.847], [2.609, 8.367, 15.724], [7.52, 6.939, 20.037], [0.286, 4.468, 19.614], [9.328, 4.39, 23.256], [9.939, 6.781, 17.397], [5.715, 6.46, 19.35], [2.324, 0.394, 21.671], [6.164, 8.758, 16.958], [6.426, 4.16, 14.704], [5.746, 2.611, 18.912], [2.328, 4.39, 23.256], [0.578, 7.87, 15.993], [5.83, 2.922, 21.861], [2.363, 1.614, 19.13], [4.078, 5.682, 23.622], [0.576, 1.804, 22.154], [4.092, 8.49, 23.682], [5.671, 5.908, 15.847], [0.833, 7.028, 20.033], [5.831, 4.392, 23.25], [7.585, 8.49, 23.68], [5.836, 8.174, 21.859], [2.74, 3.804, 16.843], [0.551, 1.806, 19.951], [9.329, 5.65, 21.675], [5.31, 2.6, 15.659], [9.41, 1.755, 17.614], [9.339, 9.643, 23.251], [9.339, 8.172, 21.867], [4.809, 9.948, 16.318], [4.305, 1.52, 19.995], [5.687, 4.482, 19.166], [0.59, 8.487, 23.688], [5.82, 8.835, 18.936], [3.299, 4.624, 13.32], [2.845, 10.236, 16.559], [7.581, 1.806, 22.15], [5.838, 9.64, 23.251], [8.682, 4.605, 18.212], [3.925, 7.013, 20.05], [5.833, 0.398, 21.668], [7.577, 5.683, 23.628], [7.586, 7.058, 22.155], [4.082, 0.431, 23.624], [2.327, 2.918, 21.87], [9.334, 0.397, 21.664], [2.322, 5.646, 21.672], [0.775, 9.918, 16.395], [5.083, 6.914, 17.476], [1.878, 1.764, 17.155], [2.923, 10.176, 18.614], [0.58, 5.679, 23.632], [2.337, 9.64, 23.256], [4.734, 4.344, 16.692], [9.328, 2.925, 21.862], [8.786, 9.903, 13.83], [4.062, 5.925, 14.592], [0.153, 0.45, 13.352], [6.304, 10.049, 11.296], [1.659, 3.747, 12.26], [1.194, 1.156, 11.605], [0.949, 3.652, 15.509], [5.318, 1.478, 14.016], [7.425, 6.465, 16.847], [1.027, 6.176, 14.808], [3.463, 3.298, 14.823], [7.692, 10.084, 17.035], [3.379, 1.582, 12.103], [0.407, 1.41, 15.435], [4.389, 9.627, 20.084], [3.803, 2.021, 10.006], [3.963, 8.066, 14.062], [4.53, 9.842, 12.761], [5.855, 7.811, 15.119], [9.467, 6.272, 19.564]]}, "notes_on_the_results": {"known_limit": "Where our DFT code holds a lanthanide's 4f shell in the core, it uses pslibrary's PAW files with an added f projector. That projector was set by agreement with VASP, so a repeat in VASP isn't wholly independent. "}, "run_times": ["melt and quench of 2 cells with the learned potential PET-MAD, 64 runs (164 atoms): 1,967 to 5,433 s each on 4 vCPUs (AMD EPYC, Intel Xeon).", "r²SCAN relaxation in our DFT code, 128 runs (164 atoms): 155 to 978 s each on 16 vCPUs (AMD EPYC, Intel Xeon).", "HSE06 single point in our DFT code, 4 runs (164 atoms): 608 to 1,750 s each on 16 vCPUs (AMD EPYC, Intel Xeon)."]}